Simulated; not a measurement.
{"formula": "NaNiAl3Cl12", "space_group": "P2_1/c", "property": "orbital make-up of the electronic states", "method": {"name": "r²SCAN+U+rVV10 (U = 2.4 eV on Ni), with Löwdin's projections of the states", "program": "our DFT code", "known_error": "In our tests on eleven compounds of Cr to Ni, VASP's U, which acts on other orbitals than our DFT code's, gave the d states 1 to 9 points more of the valence edge, in one made the lowest empty state another band's, and moved the d states' centre up by up to 0.4 eV and the anion's p down by up to 0.6 in the five where those were compared, while another choice of orbitals often changes a share by 10 to 60% of itself."}, "notes": ["Our DFT code projects the states on free atoms' orbitals, made orthogonal by Löwdin's method, and our own script averages over energy, so counts and shares are approximate.", "A shell's centre is the mean energy of the middle 80% of its filled states, over all its element's atoms, and its marks are the means around their 10% and 90% points. Its count includes its share of the bonds, so a formally empty shell has one too.", "Energies are from the valence-band top, and states are counted down to −12 eV, or −17 for Al 3p and Cl 3p. A shell may have gaps between its marks, so its centre is a mean and needn't be a level. Weight in a distant band can pull a mark far out, and the centre too.", "The U lowers the filled states of the shell that it acts on and raises the empty ones, so these figures depend on its size.", "The shares of the highest filled and the lowest empty state are means over any states that are degenerate with them. Those within 0.3 eV can differ, since a flatter band nearby can outweigh that state.", "The rest of the states lies in shells that aren't named, such as most elements' outer s, or in no orbital, as between the atoms. Most metals' empty p shells aren't projected on, so their neighbours' counts and shares take in part of that weight.", "The remaining notes are on the crystal's structure and ground state.", "In our tests on five chlorides and bromides, the gap in r²SCAN with a U was up to 1.5 eV too narrow.", "r²SCAN+U+rVV10 can choose the wrong magnetic order, or give one to a crystal that really has none."], "caution": "The crystal's structure or ground state is in some doubt; see the notes after the results.", "values": {"filled_shells": {"Ni 3d": {"electrons_per_atom": 8.3, "centre_eV": -2.91, "lower_mark_eV": -4.8, "upper_mark_eV": -1.1}, "Al 3p": {"electrons_per_atom": 1.5, "centre_eV": null, "lower_mark_eV": null, "upper_mark_eV": -1.7}, "Cl 3p": {"electrons_per_atom": 5.5, "centre_eV": -1.55, "lower_mark_eV": -3.6, "upper_mark_eV": -0.4}}, "shares_within_0.3_eV_of_the_valence_band_top_percent": {"Cl 3p": 95, "Ni 3d": 4, "the rest": 1}, "shares_within_0.3_eV_of_the_conduction_band_bottom_percent": {"Ni 3d": 81, "Cl 3p": 16, "Al 3p": 1, "the rest": 2}, "shares_of_the_highest_filled_state_percent": {"Cl 3p": 91, "Ni 3d": 9, "the rest": 1}, "shares_of_the_lowest_empty_state_percent": {"Ni 3d": 82, "Cl 3p": 15, "Al 3p": 1, "the rest": 2}, "other_spins_edge_below_the_valence_band_top_eV": 0.16, "other_spins_edge_above_the_conduction_band_bottom_eV": 2.48, "top_and_bottom_have_opposite_spins": true}, "structure": {"cell": {"a": 13.293, "b": 11.832, "c": 11.832, "beta": 104.52}, "sites": [["Na", "4e", 0.2078, 0.2039, 0.4779], ["Ni", "4e", 0.2879, 0.7397, 0.7343], ["Al", "4e", 0.1085, 0.5754, 0.1715], ["Al", "4e", 0.2186, 0.0149, 0.1638], ["Al", "4e", 0.4757, 0.241, 0.6154], ["Cl", "4e", 0.0305, 0.1497, 0.3044], ["Cl", "4e", 0.0895, 0.0981, 0.6255], ["Cl", "4e", 0.1187, 0.0885, 0.0129], ["Cl", "4e", 0.143, 0.6153, 0.743], ["Cl", "4e", 0.1804, 0.6726, 0.0564], ["Cl", "4e", 0.2279, 0.6053, 0.3322], ["Cl", "4e", 0.2907, 0.1397, 0.2867], ["Cl", "4e", 0.3412, 0.5899, 0.6257], ["Cl", "4e", 0.373, 0.1129, 0.6451], ["Cl", "4e", 0.387, 0.663, 0.9203], ["Cl", "4e", 0.3943, 0.1503, 0.9811], ["Cl", "4e", 0.4465, 0.663, 0.2304]], "relaxed_in": "r²SCAN+U+rVV10 (U = 2.4 eV on Ni)", "starting_structure": "a calculated one from the Materials Project"}, "ground_state": {"method": "r²SCAN+U+rVV10", "program": "our DFT code", "energy_above_hull_meV_per_atom": 26, "magnetic_order": "ferromagnetic", "kind_of_order_is_decided_in_this_method": false}, "notes_on_the_results": {"notes": ["Part of Al 3p lies far down, among the s bands, which pull its lower mark down to −14.1 eV, and can pull its centre too, which comes out at −7.40 eV, so neither is given as a value.", "The remaining notes are on the crystal's structure and ground state.", "The magnetic order is undecided, since the lowest states are too close to rank with confidence."]}, "run_times": {"this_property": ["Our DFT code, r²SCAN+U+rVV10 single point with density of states (68 atoms, 3×3×3 k-mesh, 5×5×5 k-mesh for the density of states, spin-polarised): 17 min on 16 vCPUs (AMD EPYC)."]}}